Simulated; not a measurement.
{"formula": "CuHgPtO4", "space_group": "Imma", "property": "orbital make-up of the electronic states", "method": {"name": "r²SCAN+U (U = 3 eV on Cu), with Löwdin's projections of the states", "program": "our DFT code", "known_error": "In our tests on eleven compounds of Cr to Ni, VASP's U, which acts on other orbitals than our DFT code's, gave the d states 1 to 9 points more of the valence edge, in one made the lowest empty state another band's, and moved the d states' centre up by up to 0.4 eV and the anion's p down by up to 0.6 in the five where those were compared, while another choice of orbitals often changes a share by 10 to 60% of itself."}, "notes": ["Our DFT code projects the states on free atoms' orbitals, made orthogonal by Löwdin's method, and our own script averages over energy, so counts and shares are approximate.", "A shell's centre is the mean energy of the middle 80% of its filled states, over all its element's atoms, and its marks are the means around their 10% and 90% points. Its count includes its share of the bonds, so a formally empty shell has one too.", "What a shell has below the lowest energy that is counted, as in the 2s bands of N, O and F, is left out, so its count can be short.", "Energies are from the valence-band top, and states are counted down to −12 eV, or −17 for Hg 5d. A shell may have gaps between its marks, so its centre is a mean and needn't be a level. Weight in a distant band can pull a mark far out, and the centre too.", "The U lowers the filled states of the shell that it acts on and raises the empty ones, so these figures depend on its size.", "The shares of the highest filled and the lowest empty state are means over any states that are degenerate with them. Those within 0.3 eV can differ, since a flatter band nearby can outweigh that state.", "These states are calculated without spin–orbit coupling, which would split Hg 5d and Pt 5d.", "The remaining notes are on the crystal's structure and ground state.", "In our tests on ten oxides and oxychlorides of divalent Cu, the gap in r²SCAN with a U missed measured ones by 0.4 eV on average, and was from 1.0 too narrow to 0.4 too wide.", "r²SCAN+U can choose the wrong magnetic order, or give one to a crystal that really has none.", "Where Cu is beyond divalent, the gap and the moments can be false: r²SCAN with a U gave both to LaCuO₃, whose films are paramagnetic metals (Wang et al., arXiv:2504.07369, 2025)."], "caution": "Some of these results are doubtful; see the notes after them.", "structure": {"cell": {"a": 5.737, "b": 6.261, "c": 9.755}, "sites": [["Cu", "4c", 0.25, 0.25, 0.25], ["Hg", "4e", 0, 0.25, 0.6655], ["Pt", "4a", 0, 0, 0], ["O", "8h", 0, 0.0431, 0.2048], ["O", "8i", 0.2235, 0.25, 0.9979]], "relaxed_in": "r²SCAN+U (U = 3 eV on Cu)", "starting_structure": "a calculated one from the Alexandria database"}, "values": {"filled_shells": {"Cu 3d": {"electrons_per_atom": 9.2, "centre_eV": -3.63, "lower_mark_eV": -6.0, "upper_mark_eV": -1.8}, "Hg 5d": {"electrons_per_atom": 9.9, "centre_eV": -5.77, "lower_mark_eV": -7.1, "upper_mark_eV": -3.3}, "Pt 5d": {"electrons_per_atom": 7.6, "centre_eV": -3.74, "lower_mark_eV": -7.1, "upper_mark_eV": -0.7}, "O 2p": {"electrons_per_atom": 5.0, "centre_eV": -3.9, "lower_mark_eV": -7.0, "upper_mark_eV": -0.9}}, "shares_within_0.3_eV_of_the_valence_band_top_percent": {"O 2p": 56, "Pt 5d": 29, "Cu 3d": 7, "Hg 5d": 3, "the rest": 4}, "shares_within_0.3_eV_of_the_conduction_band_bottom_percent": {"O 2p": 22, "Pt 5d": 5, "Cu 3d": 2, "Hg 5d": 1, "the rest": 71}, "shares_of_the_highest_filled_state_percent": {"O 2p": 51, "Pt 5d": 44, "Hg 5d": 3, "the rest": 2}, "shares_of_the_lowest_empty_state_percent": {"O 2p": 18, "Pt 5d": 7, "Cu 3d": 2, "Hg 5d": 1, "the rest": 73}}, "ground_state": {"method": "r²SCAN+U", "program": "our DFT code", "energy_above_hull_meV_per_atom": 0, "magnetic_order": "antiferromagnetic"}, "notes_on_the_results": {"notes": ["The rest of the states lies in shells that aren't named, such as most elements' outer s, or in no orbital, as between the atoms. At the conduction-band bottom it is so large that the named shells are a poor description. Most metals' empty p shells aren't projected on, so their neighbours' counts and shares take in part of that weight.", "The remaining notes are on the crystal's structure and ground state.", "The electrons with a U may settle in several states, and this is the lowest that a search found in this cell."]}, "run_times": {"this_property": ["Our DFT code, r²SCAN+U single point with density of states (28 atoms, 100 k-points, 567-point k-mesh for the density of states, spin-polarised): 4.5 min on 16 vCPUs (AMD EPYC)."]}}